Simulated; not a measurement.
{"material": "Si₀.₃₁₂₅Ge₀.₆₈₇₅/Si₀.₅₃₁₂₅Ge₀.₃₄₃₇₅Sn₀.₁₂₅ on Ge(001)", "family": "junctions of silicon, germanium and tin", "design": {"substrate": "Ge", "face": "001", "first": "Si0.3125Ge0.6875", "second": "Si0.53125Ge0.34375Sn0.125"}, "junction": "Si₀.₃₁₂₅Ge₀.₆₈₇₅/Si₀.₅₃₁₂₅Ge₀.₃₄₃₇₅Sn₀.₁₂₅ on Ge(001)", "substrate": "Ge", "face": "001", "method": "VASP 6.6.1, with our DFT code for larger cells. Each layer is strained to the substrate's lattice and relaxed in r²SCAN+rVV10. Its band edges are HSE06's, plus the shift that spin–orbit coupling gives the valence edge in r²SCAN. A superlattice of the two, relaxed in r²SCAN, lines them up. An alloy's conduction edge is the centre of its lowest unfolded valley. An alloy's valence edge comes from the centre of its cell's three top levels, split again by the standard three-band formula, with its parents' calculated splitting under this strain and the cell's own strength of spin–orbit coupling. For both layers, our DFT code then relaxed the small cell and several random ones of 256 atoms in r²SCAN+rVV10, under the same strain, and calculated their levels in HSE06. The random cells' mean edges take the place of the small cell's. They are lined up with that cell by the mean potential at their atoms. The two programs' energies are matched at the small cell's highest filled and lowest empty levels, and our DFT code's unfolded weights are scaled to match VASP's in the small cell. The superlattice, the spin–orbit shift and the structures that are shown are the small cell's. In each random cell, the top levels that the strain leaves within 0.1 eV of the highest are averaged and split again, and a valley's centre leaves out levels over 1 eV above its median.", "check_against_measurements": {"summary": "Against 19 measured junctions on (001), the barrier for holes missed by 0.10 eV on average, which passed narrowly. Most were measured by only one laboratory each, 17 have pure silicon as one side, and only three differ in tin, by up to 10%. The four barriers for electrons all join silicon to alloys with at most 35% germanium, so those in germanium-rich or tin alloys are unchecked, as are junctions of germanium with its tin alloys, the (110) face and the gaps.", "properties": {"barrier for holes": {"bar": "met", "least_change_taken_as_resolved": "0.2 eV"}, "barrier for electrons": {"bar": "missed, with only four measured junctions against the six needed, though those were 0.05 eV off on average", "least_change_taken_as_resolved": "0.2 eV"}}}, "limits": "The atoms are at rest and the interfaces abrupt. Each layer is taken as coherent and uniform, whether or not it could be grown so. This method's gaps are mostly too small, by up to about 0.3 eV in cubic III–V compounds, 0.5 in cubic II–VI ones and 0.9 in ZnO, so it can close a narrow gap that is really open. The random cells' standard errors are only from the scatter between them, and their edges aren't known to have converged with their size. A widely spread valley's centre is only a rough stand-in for a band edge, since real states lie below it. It depends a little on how the two programs' energies are matched, and on how far up its levels are counted. Alloys of very unlike anions can have partly localised states above their valence edge. The check against measurements was made without the larger cells, so it doesn't test that step.", "definition": "A barrier is the step in energy that a carrier meets in passing from the first layer into the second, as the mean of the superlattice's two interfaces. For electrons it is the second layer's conduction edge less the first's, and for holes the first layer's valence edge less the second's.", "barriers_eV": {"HSE06": {"electrons": 0.0, "holes": 0.12}, "HSE06 with spin–orbit coupling": {"electrons": 0.0, "holes": 0.08}}, "alignment_as_calculated": "of type I, with both carriers in the first layer, though its smaller barrier is near enough to zero for the method's error to change the type", "first_layer": {"material": "Si0.3125Ge0.6875", "cell": "one special quasirandom structure of 32 atoms, and 4 random cells of 256 for its edges", "unstrained_a_by_Vegards_law_A": 5.582, "mean_strain_in_plane_percent": 1.22, "strain_along_growth_axis_percent": -1.11, "mean_tensile_stress_in_plane_GPa": 2.0, "mean_bond_lengths_A": {"Ge–Ge": 2.453, "Si–Ge": 2.413, "Si–Si": 2.375}, "band_gap_eV": {"HSE06": 0.808, "HSE06 with spin–orbit coupling": 0.77}, "standard_errors_of_the_random_cells_mean_eV": {"valence_edge": 0.001, "conduction_edge": 0.001, "gap": 0.001}, "HSE06_valleys_above_conduction_edge_eV": {"Δ": [0.2, 0.2, 0.0], "X": [0.35, 0.35, 0.17], "L": [0.21, 0.21, 0.21, 0.21], "Γ": [0.79]}, "splitting_of_top_two_valence_bands_from_its_parents_under_this_strain_eV": 0.125, "small_cells_own_highest_level_above_the_valence_edge_eV": -0.004, "structure_before_relaxing": {"cell_A": [[7.99, 0.0, 0.0], [0.0, 7.99, 0.0], [0.0, 0.0, 11.038]], "symbols": ["Si", "Si", "Ge", "Ge", "Si", "Ge", "Si", "Si", "Si", "Ge", "Ge", "Ge", "Ge", "Ge", "Si", "Ge", "Ge", "Ge", "Ge", "Si", "Ge", "Ge", "Ge", "Ge", "Ge", "Ge", "Ge", "Ge", "Ge", "Ge", "Si", "Si"], "positions_A": [[0.0, 0.0, 0.69], [1.998, 0.0, 2.07], [1.998, 1.998, 3.449], [0.0, 1.998, 4.829], [0.0, 0.0, 6.209], [1.998, 0.0, 7.588], [1.998, 1.998, 8.968], [0.0, 1.998, 10.348], [0.0, 3.995, 0.69], [1.998, 3.995, 2.07], [1.998, 5.993, 3.449], [0.0, 5.993, 4.829], [0.0, 3.995, 6.209], [1.998, 3.995, 7.588], [1.998, 5.993, 8.968], [0.0, 5.993, 10.348], [3.995, 0.0, 0.69], [5.993, 0.0, 2.07], [5.993, 1.998, 3.449], [3.995, 1.998, 4.829], [3.995, 0.0, 6.209], [5.993, 0.0, 7.588], [5.993, 1.998, 8.968], [3.995, 1.998, 10.348], [3.995, 3.995, 0.69], [5.993, 3.995, 2.07], [5.993, 5.993, 3.449], [3.995, 5.993, 4.829], [3.995, 3.995, 6.209], [5.993, 3.995, 7.588], [5.993, 5.993, 8.968], [3.995, 5.993, 10.348]]}, "structure_after_relaxing": {"cell_A": [[7.99, 0.0, 0.0], [0.0, 7.99, 0.0], [0.0, 0.0, 11.04]], "symbols": ["Si", "Si", "Ge", "Ge", "Si", "Ge", "Si", "Si", "Si", "Ge", "Ge", "Ge", "Ge", "Ge", "Si", "Ge", "Ge", "Ge", "Ge", "Si", "Ge", "Ge", "Ge", "Ge", "Ge", "Ge", "Ge", "Ge", "Ge", "Ge", "Si", "Si"], "positions_A": [[0.03, 0.026, 0.678], [1.975, 0.001, 2.035], [2.017, 1.966, 3.438], [0.004, 1.967, 4.86], [0.004, -0.007, 6.237], [1.97, 0.003, 7.625], [1.962, 1.994, 8.997], [0.031, 1.994, 10.377], [0.006, 3.969, 0.658], [1.97, 3.994, 2.042], [1.981, 6.024, 3.413], [0.009, 6.025, 4.854], [0.008, 4.004, 6.231], [1.997, 3.992, 7.648], [2.016, 5.997, 8.991], [0.005, 5.995, 10.357], [3.965, -0.031, 0.671], [6.017, 0.006, 2.03], [5.973, 1.992, 3.462], [3.99, 1.992, 4.825], [3.99, 0.027, 6.212], [6.018, -0.024, 7.603], [6.03, 1.989, 9.003], [3.965, 1.989, 10.327], [3.991, 4.025, 0.649], [6.021, 3.989, 2.036], [6.01, 5.997, 3.436], [3.987, 5.998, 4.815], [3.984, 3.968, 6.204], [5.99, 4.019, 7.623], [5.975, 6.001, 8.997], [3.991, 6.001, 10.307]]}}, "second_layer": {"material": "Si0.53125Ge0.34375Sn0.125", "cell": "one special quasirandom structure of 32 atoms, and 4 random cells of 256 for its edges", "unstrained_a_by_Vegards_law_A": 5.644, "mean_strain_in_plane_percent": 0.11, "strain_along_growth_axis_percent": -0.26, "mean_tensile_stress_in_plane_GPa": 0.3, "mean_bond_lengths_A": {"Ge–Ge": 2.458, "Ge–Sn": 2.581, "Si–Ge": 2.42, "Si–Si": 2.375, "Si–Sn": 2.543, "Sn–Sn": 2.7}, "band_gap_eV": {"HSE06": 0.929, "HSE06 with spin–orbit coupling": 0.85}, "standard_errors_of_the_random_cells_mean_eV": {"valence_edge": 0.002, "conduction_edge": 0.003, "gap": 0.003}, "HSE06_valleys_above_conduction_edge_eV": {"Δ": [0.03, 0.03, 0.0], "X": [0.15, 0.15, 0.11], "L": [0.34, 0.34, 0.34, 0.34], "Γ": [1.14]}, "splitting_of_top_two_valence_bands_from_its_parents_under_this_strain_eV": 0.009, "small_cells_own_highest_level_above_the_valence_edge_eV": 0.066, "structure_before_relaxing": {"cell_A": [[7.99, 0.0, 0.0], [0.0, 7.99, 0.0], [0.0, 0.0, 11.277]], "symbols": ["Ge", "Ge", "Ge", "Si", "Si", "Ge", "Si", "Ge", "Ge", "Si", "Si", "Ge", "Si", "Si", "Si", "Si", "Sn", "Ge", "Sn", "Si", "Si", "Ge", "Sn", "Si", "Ge", "Si", "Ge", "Si", "Si", "Si", "Si", "Sn"], "positions_A": [[0.0, 0.0, 0.705], [1.998, 0.0, 2.114], [1.998, 1.998, 3.524], [0.0, 1.998, 4.934], [0.0, 0.0, 6.343], [1.998, 0.0, 7.753], [1.998, 1.998, 9.162], [0.0, 1.998, 10.572], [0.0, 3.995, 0.705], [1.998, 3.995, 2.114], [1.998, 5.993, 3.524], [0.0, 5.993, 4.934], [0.0, 3.995, 6.343], [1.998, 3.995, 7.753], [1.998, 5.993, 9.162], [0.0, 5.993, 10.572], [3.995, 0.0, 0.705], [5.993, 0.0, 2.114], [5.993, 1.998, 3.524], [3.995, 1.998, 4.934], [3.995, 0.0, 6.343], [5.993, 0.0, 7.753], [5.993, 1.998, 9.162], [3.995, 1.998, 10.572], [3.995, 3.995, 0.705], [5.993, 3.995, 2.114], [5.993, 5.993, 3.524], [3.995, 5.993, 4.934], [3.995, 3.995, 6.343], [5.993, 3.995, 7.753], [5.993, 5.993, 9.162], [3.995, 5.993, 10.572]]}, "structure_after_relaxing": {"cell_A": [[7.99, 0.0, 0.0], [0.0, 7.99, 0.0], [0.0, 0.0, 11.258]], "symbols": ["Ge", "Ge", "Ge", "Si", "Si", "Ge", "Si", "Ge", "Ge", "Si", "Si", "Ge", "Si", "Si", "Si", "Si", "Sn", "Ge", "Sn", "Si", "Si", "Ge", "Sn", "Si", "Ge", "Si", "Ge", "Si", "Si", "Si", "Si", "Sn"], "positions_A": [[0.054, -0.072, 0.671], [1.906, -0.036, 2.27], [1.964, 2.041, 3.612], [0.091, 2.018, 5.074], [0.039, 0.006, 6.299], [1.985, 0.007, 7.737], [1.999, 2.055, 9.116], [0.114, 2.01, 10.61], [0.034, 4.06, 0.722], [1.979, 4.028, 2.192], [2.008, 5.948, 3.573], [0.044, 5.957, 4.954], [0.035, 3.98, 6.347], [1.965, 4.001, 7.712], [1.873, 5.954, 9.018], [0.025, 5.971, 10.465], [3.958, 0.073, 0.737], [6.101, -0.082, 2.131], [6.024, 2.032, 3.6], [3.906, 2.007, 5.053], [3.956, -0.038, 6.3], [6.007, -0.088, 7.606], [5.976, 2.041, 9.116], [3.862, 2.121, 10.541], [3.949, 3.944, 0.802], [5.999, 4.061, 2.061], [5.975, 5.941, 3.557], [3.946, 5.976, 4.934], [3.958, 4.031, 6.347], [6.022, 4.088, 7.586], [6.134, 5.951, 9.0], [3.996, 5.896, 10.385]]}}, "superlattice_before_relaxing": {"cell_A": [[7.99, 0.0, 0.0], [0.0, 7.99, 0.0], [0.0, 0.0, 33.447]], "symbols": ["Si", "Si", "Ge", "Ge", "Si", "Ge", "Si", "Si", "Si", "Ge", "Ge", "Ge", "Ge", "Ge", "Si", "Ge", "Ge", "Ge", "Ge", "Si", "Ge", "Ge", "Ge", "Ge", "Ge", "Ge", "Ge", "Ge", "Ge", "Ge", "Si", "Si", "Si", "Si", "Ge", "Ge", "Si", "Ge", "Ge", "Ge", "Ge", "Ge", "Ge", "Si", "Ge", "Ge", "Ge", "Ge", "Ge", "Ge", "Ge", "Si", "Si", "Ge", "Si", "Ge", "Ge", "Si", "Si", "Ge", "Si", "Si", "Si", "Si", "Sn", "Ge", "Sn", "Si", "Si", "Ge", "Sn", "Si", "Ge", "Si", "Ge", "Si", "Si", "Si", "Si", "Sn", "Ge", "Ge", "Ge", "Si", "Ge", "Si", "Si", "Ge", "Sn", "Ge", "Sn", "Si", "Ge", "Si", "Ge", "Si"], "positions_A": [[0.03, 0.026, 0.678], [1.975, 0.001, 2.035], [2.017, 1.966, 3.438], [0.004, 1.967, 4.86], [0.004, 7.984, 6.237], [1.97, 0.003, 7.625], [1.962, 1.994, 8.997], [0.031, 1.994, 10.377], [0.006, 3.969, 0.658], [1.97, 3.994, 2.042], [1.981, 6.024, 3.413], [0.009, 6.025, 4.854], [0.008, 4.004, 6.231], [1.997, 3.992, 7.648], [2.016, 5.997, 8.991], [0.005, 5.995, 10.357], [3.965, 7.96, 0.671], [6.017, 0.006, 2.03], [5.973, 1.992, 3.462], [3.99, 1.992, 4.825], [3.99, 0.027, 6.212], [6.018, 7.966, 7.603], [6.03, 1.989, 9.003], [3.965, 1.989, 10.327], [3.991, 4.025, 0.649], [6.021, 3.989, 2.036], [6.01, 5.997, 3.436], [3.987, 5.998, 4.815], [3.984, 3.968, 6.204], [5.99, 4.019, 7.623], [5.975, 6.001, 8.997], [3.991, 6.001, 10.307], [0.03, 0.026, 11.718], [1.975, 0.001, 13.075], [2.017, 1.966, 14.478], [0.004, 1.967, 15.9], [0.006, 3.969, 11.698], [1.97, 3.994, 13.082], [1.981, 6.024, 14.453], [0.009, 6.025, 15.894], [3.965, 7.96, 11.711], [6.017, 0.006, 13.07], [5.973, 1.992, 14.502], [3.99, 1.992, 15.865], [3.991, 4.025, 11.689], [6.021, 3.989, 13.076], [6.01, 5.997, 14.476], [3.987, 5.998, 15.855], [0.054, 7.919, 17.231], [1.906, 7.954, 18.83], [1.964, 2.041, 20.172], [0.091, 2.018, 21.634], [0.039, 0.006, 22.86], [1.985, 0.007, 24.297], [1.999, 2.055, 25.676], [0.114, 2.01, 27.17], [0.034, 4.06, 17.283], [1.979, 4.028, 18.752], [2.008, 5.948, 20.133], [0.044, 5.957, 21.514], [0.035, 3.98, 22.907], [1.965, 4.001, 24.273], [1.873, 5.954, 25.578], [0.025, 5.971, 27.025], [3.958, 0.073, 17.297], [6.101, 7.908, 18.691], [6.024, 2.032, 20.161], [3.906, 2.007, 21.613], [3.956, 7.953, 22.86], [6.007, 7.902, 24.166], [5.976, 2.041, 25.676], [3.862, 2.121, 27.101], [3.949, 3.944, 17.362], [5.999, 4.061, 18.621], [5.975, 5.941, 20.117], [3.946, 5.976, 21.495], [3.958, 4.031, 22.907], [6.022, 4.088, 24.146], [6.134, 5.951, 25.56], [3.996, 5.896, 26.945], [0.054, 7.919, 28.489], [1.906, 7.954, 30.088], [1.964, 2.041, 31.43], [0.091, 2.018, 32.892], [0.034, 4.06, 28.541], [1.979, 4.028, 30.011], [2.008, 5.948, 31.391], [0.044, 5.957, 32.772], [3.958, 0.073, 28.556], [6.101, 7.908, 29.949], [6.024, 2.032, 31.419], [3.906, 2.007, 32.871], [3.949, 3.944, 28.62], [5.999, 4.061, 29.879], [5.975, 5.941, 31.375], [3.946, 5.976, 32.753]]}, "superlattice_after_relaxing": {"cell_A": [[7.99, 0.0, 0.0], [0.0, 7.99, 0.0], [0.0, 0.0, 33.447]], "symbols": ["Si", "Si", "Ge", "Ge", "Si", "Ge", "Si", "Si", "Si", "Ge", "Ge", "Ge", "Ge", "Ge", "Si", "Ge", "Ge", "Ge", "Ge", "Si", "Ge", "Ge", "Ge", "Ge", "Ge", "Ge", "Ge", "Ge", "Ge", "Ge", "Si", "Si", "Si", "Si", "Ge", "Ge", "Si", "Ge", "Ge", "Ge", "Ge", "Ge", "Ge", "Si", "Ge", "Ge", "Ge", "Ge", "Ge", "Ge", "Ge", "Si", "Si", "Ge", "Si", "Ge", "Ge", "Si", "Si", "Ge", "Si", "Si", "Si", "Si", "Sn", "Ge", "Sn", "Si", "Si", "Ge", "Sn", "Si", "Ge", "Si", "Ge", "Si", "Si", "Si", "Si", "Sn", "Ge", "Ge", "Ge", "Si", "Ge", "Si", "Si", "Ge", "Sn", "Ge", "Sn", "Si", "Ge", "Si", "Ge", "Si"], "positions_A": [[0.043, -0.006, 0.704], [1.984, -0.021, 2.055], [2.02, 1.956, 3.45], [-0.001, 1.961, 4.862], [-0.0, 7.98, 6.24], [1.969, 0.002, 7.626], [1.962, 1.987, 9.0], [0.029, 1.984, 10.369], [0.016, 3.981, 0.743], [1.986, 4.007, 2.092], [1.998, 6.027, 3.454], [-0.001, 6.025, 4.854], [0.002, 4.002, 6.234], [1.994, 3.991, 7.655], [2.018, 6.002, 8.995], [0.005, 6.01, 10.351], [3.941, 7.968, 0.634], [5.998, -0.0, 2.013], [5.963, 1.979, 3.465], [3.99, 1.984, 4.837], [3.992, 0.029, 6.228], [6.018, 7.966, 7.606], [6.03, 1.982, 9.006], [3.967, 1.983, 10.331], [3.97, 3.999, 0.644], [5.997, 3.982, 2.053], [5.989, 5.999, 3.439], [3.993, 5.999, 4.849], [3.987, 3.961, 6.219], [5.991, 4.016, 7.637], [5.973, 6.007, 9.001], [3.992, 6.008, 10.315], [0.028, 0.032, 11.733], [1.971, 0.012, 13.093], [2.002, 2.002, 14.476], [0.013, 2.01, 15.942], [0.004, 3.969, 11.652], [1.949, 3.99, 13.035], [1.961, 5.998, 14.415], [0.035, 5.987, 15.912], [3.968, 7.964, 11.734], [6.023, 0.011, 13.104], [5.996, 2.031, 14.508], [3.99, 2.105, 15.823], [3.996, 4.024, 11.683], [6.048, 3.992, 13.044], [6.034, 5.97, 14.478], [3.969, 5.905, 15.776], [0.032, 7.975, 17.337], [1.945, 7.981, 18.838], [2.007, 2.05, 20.191], [0.09, 2.025, 21.606], [0.044, 0.015, 22.846], [1.982, 0.011, 24.295], [2.002, 2.056, 25.673], [0.115, 2.011, 27.154], [0.028, 4.017, 17.366], [2.018, 4.013, 18.749], [2.023, 5.95, 20.119], [0.062, 5.956, 21.516], [0.041, 3.975, 22.902], [1.965, 3.999, 24.276], [1.873, 5.955, 25.571], [0.024, 5.97, 27.005], [3.982, 0.014, 17.257], [6.066, 7.897, 18.744], [5.987, 2.043, 20.171], [3.909, 2.013, 21.657], [3.955, 7.95, 22.872], [6.013, 7.902, 24.159], [5.972, 2.04, 25.67], [3.859, 2.122, 27.1], [3.969, 3.998, 17.29], [5.974, 4.081, 18.643], [5.973, 5.935, 20.159], [3.94, 5.975, 21.511], [3.956, 4.038, 22.926], [6.027, 4.09, 24.144], [6.136, 5.953, 25.551], [3.997, 5.902, 26.939], [0.056, 7.914, 28.457], [1.884, 7.941, 30.076], [1.929, 2.04, 31.392], [0.096, 2.013, 32.917], [0.031, 4.064, 28.514], [1.961, 4.033, 29.993], [1.988, 5.94, 31.394], [0.016, 5.953, 32.788], [3.952, 0.075, 28.559], [6.117, 7.91, 29.919], [6.053, 2.025, 31.396], [3.894, 1.994, 32.76], [3.946, 3.948, 28.616], [6.01, 4.056, 29.859], [5.987, 5.944, 31.336], [3.967, 5.977, 32.691]]}, "run_times": ["r²SCAN+rVV10 relaxation of the 32-atom cell in our DFT code, 2 runs (32 atoms): 14 to 43 s each on 16 vCPUs (AMD EPYC, Intel Xeon).", "HSE06 levels of the 32-atom cell in our DFT code, 2 runs (32 atoms): 22 to 34 s each on 16 vCPUs (AMD EPYC, Intel Xeon).", "r²SCAN+rVV10 relaxation of a random cell of 256 atoms in our DFT code, 8 runs (256 atoms): 112 to 404 s each on 32 vCPUs (AMD EPYC, Intel Xeon).", "HSE06 levels of a random cell of 256 atoms in our DFT code, 4 runs (256 atoms): 22 to 25 s each on one H100.", "HSE06 levels of a random cell of 256 atoms in our DFT code, 4 runs (256 atoms): 17 to 22 s each on one H200."]}